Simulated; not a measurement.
{"series": "Guests making the same hops into vacancies of amorphous Ta₄₀W₃₅Si₂₅, in which only the guest changes", "guest": "Nb", "host": "amorphous Ta₄₀W₃₅Si₂₅", "what": "One Nb atom on a site of Ta or W, hopping into a vacancy of that site's element beside it. A real glass needn't diffuse by vacancies, which can close up, above all when it's warm.", "method": "Plane-wave PAW DFT in our DFT code, in neutral cells at the host's own lattice, with a Gaussian smearing of 0.1 eV and no vibrational terms. r²SCAN relaxed the atoms to about 0.025 eV/Å, and ran climbing-image elastic bands to 0.06, at the one k-point (¼, ¼, ¼) and without the program's default test that a top has only one unstable direction. Its energies are single points with a search for lower electronic states, on a shifted 2×2×2 mesh, with a smooth cutoff centred on 510 eV, and are extrapolated to no smearing. PBEsol and RPBE have the same structures, scaled to the host's volume in that functional, with no relaxation or search of their own, so a very low barrier can come out negative. They start from r²SCAN's state, or for a foreign guest from V to Ni afresh, with a moment on it.", "search": "The learned potential PET-MAD-S 1.6 tried 24 random vacancies, each with up to three of its nearest like atoms. 22 stayed open at both ends of a hop with a barrier, and each took its easiest such hop. r²SCAN ran 12 of them for the host's own atom, and these are among those that it confirmed. So they aren't a fair sample of all its sites, and probably favour that atom over a guest. A guest starts from that atom's band. The potential also relaxed three bowed paths for it, and r²SCAN ran the lowest that went another way, if that was about as low. Other neighbours' hops, and the vacancy's way back round the guest, weren't tried.", "definitions": "The substitution energy is that of exchanging a host atom for the guest, with both elements as reservoirs. It and the binding count from any lower state to which the host relaxed once its atom was put back (host_settled_by_eV). A vacancy's formation energy is against its own element too. The binding is positive where the guest makes the vacancy cheaper to form. The barrier is the path's top over its start. The activation over the host's own atom is the guest's barrier, less that atom's on the same hop and less the binding. An element's reference is its crystal, relaxed in each functional: body-centred cubic Nb; body-centred cubic Ta; body-centred cubic W. A rate is (kT/h) exp(−barrier/kT), with that prefactor assumed, for a guest that is already at the start. It ignores the hop back, and so is no rate of diffusion. Neighbours lie within 0.45 Å of the sum of the two covalent radii. Charges and volumes are Bader's, and are null where the program warned of unstable basins at or beside the guest, and for Be, whose charges proved erratic. Moments are Hirshfeld's, and in a host that is otherwise no magnet a small one on the cell alone may be an artefact. atoms_near lists those within 3.6 Å of the guest, by their x, y and z from it in Å. band is at the one k-point, and gives each image's distance of the guest from its start in Å, and its energy in eV. Of the other bands, an unfinished one was usually stopped as too high, so its top is no saddle, and one to no well ends under 0.05 eV below its top. band's_warnings are the program's own codes. estimated_change_at_a_relaxed_volume_eV comes from the pressures and the bulk modulus, and isn't included in any value.", "lab_check": "This sort of host hasn't been checked. In metallic glasses, changes between guests in the main method's mean activation over the host's own atom missed those in measured activation energies of diffusion by 105% of their size.", "known_errors": "Sites differ, and one guest's barriers in one host scatter by a median 60% of their mean. A missed path leaves a barrier too high. Twice as many bowed paths from another seed moved 48 barriers by a mean of 0.000 eV (0.0% of their mean size). Going from the one k-point to the mesh moved 1309 barriers of voids and vacancies by a mean of 0.05 eV (5% of their mean size), and a 3×3×3 mesh then moved 16 voids' barriers by a mean of 0.02 eV (1% of their mean size). VASP's r²SCAN, on the same structures, differed from 23 barriers by a mean of 0.005 eV (0.5% of their mean size). The test of a top's order left 13 voids' barriers unchanged, 12 of them in metallic glasses. Three more, in trial cells of nitrides, gave no comparison, as the repeat found a lower start. No larger cell was tried.", "the_host": {"cells": "3 periodic cells with no surface, chosen from four or five for a low energy and no strong Bragg peak, though so small a cell can be partly ordered or demixed. Learned potentials quenched them from the melt (NEP89, under 1 GPa, at about 4 and 60 K/ps). The learned PET-MAD-S 1.6 annealed each briefly and kept whichever of 570 or more local disturbances, swaps of unlike atoms among them, lowered it, and r²SCAN relaxed it to about zero stress. Such a glass can still settle further, and a deposited film can be more porous, less pure or crystalline.", "atoms_in_a_cell": {"Si": 25, "Ta": 40, "W": 35}, "in_r²SCAN_without_spin": {"density_g_cm3": 14.7, "one_cell's_rough_bulk_modulus_GPa": 240, "states_at_the_Fermi_level_per_eV_and_atom": 0.52, "mean_Bader_charges_e": {"Si": -0.92, "Ta": 0.78, "W": -0.23}}}, "over_the_hops": {"on_Ta_sites": {"substitution_energy_eV": {"count": 2, "mean": {"r²SCAN": -0.05, "PBEsol": -0.05, "RPBE": -0.06}, "r²SCAN's_range": [-0.06, -0.03], "r²SCAN's_standard_error": 0.02, "methods'_agreement_beyond_0.05_eV": {"on_each_member's_sign": {"agree": 1, "disagree": 0, "too_close_to_tell": 1}, "on_each_pair's_order": {"agree": 0, "disagree": 0, "too_close_to_tell": 1}}}, "binding_to_the_vacancy_eV": {"count": 2, "mean": {"r²SCAN": 0.06, "PBEsol": 0.05, "RPBE": 0.04}, "r²SCAN's_range": [0.06, 0.06], "r²SCAN's_standard_error": 0.0, "methods'_agreement_beyond_0.05_eV": {"on_each_member's_sign": {"agree": 0, "disagree": 0, "too_close_to_tell": 2}, "on_each_pair's_order": {"agree": 0, "disagree": 0, "too_close_to_tell": 1}}}, "barrier_eV": {"count": 2, "mean": {"r²SCAN": 0.87, "PBEsol": 0.83, "RPBE": 0.78}, "r²SCAN's_range": [0.39, 1.35], "r²SCAN's_standard_error": 0.48, "methods'_agreement_beyond_0.05_eV": {"on_each_member's_sign": {"agree": 2, "disagree": 0}, "on_each_pair's_order": {"agree": 1, "disagree": 0}}}, "activation_over_the_host's_own_atom_eV": {"count": 2, "mean": {"r²SCAN": -0.13, "PBEsol": -0.1, "RPBE": -0.1}, "r²SCAN's_range": [-0.14, -0.12], "r²SCAN's_standard_error": 0.01, "methods'_agreement_beyond_0.05_eV": {"on_each_member's_sign": {"agree": 2, "disagree": 0}, "on_each_pair's_order": {"agree": 0, "disagree": 0, "too_close_to_tell": 1}}}}, "on_W_sites": {"substitution_energy_eV": {"count": 2, "mean": {"r²SCAN": -0.38, "PBEsol": -0.32, "RPBE": -0.34}, "r²SCAN's_range": [-0.46, -0.29], "r²SCAN's_standard_error": 0.09, "methods'_agreement_beyond_0.05_eV": {"on_each_member's_sign": {"agree": 2, "disagree": 0}, "on_each_pair's_order": {"agree": 1, "disagree": 0}}}, "binding_to_the_vacancy_eV": {"count": 2, "mean": {"r²SCAN": 0.01, "PBEsol": 0.0, "RPBE": 0.0}, "r²SCAN's_range": [-0.18, 0.19], "r²SCAN's_standard_error": 0.18, "methods'_agreement_beyond_0.05_eV": {"on_each_member's_sign": {"agree": 2, "disagree": 0}, "on_each_pair's_order": {"agree": 1, "disagree": 0}}}, "barrier_eV": {"count": 2, "mean": {"r²SCAN": 1.19, "PBEsol": 1.14, "RPBE": 1.11}, "r²SCAN's_range": [0.12, 2.27], "r²SCAN's_standard_error": 1.07, "methods'_agreement_beyond_0.05_eV": {"on_each_member's_sign": {"agree": 1, "disagree": 0, "too_close_to_tell": 1}, "on_each_pair's_order": {"agree": 1, "disagree": 0}}}, "activation_over_the_host's_own_atom_eV": {"count": 2, "mean": {"r²SCAN": -0.37, "PBEsol": -0.35, "RPBE": -0.32}, "r²SCAN's_range": [-0.41, -0.33], "r²SCAN's_standard_error": 0.04, "methods'_agreement_beyond_0.05_eV": {"on_each_member's_sign": {"agree": 2, "disagree": 0}, "on_each_pair's_order": {"agree": 1, "disagree": 0}}}}}, "hops": [{"hop": 1, "cell": 1, "between_sites_of": "Ta", "barrier_eV": {"r²SCAN": 0.39, "PBEsol": 0.35, "RPBE": 0.35}, "end_over_start_eV": {"r²SCAN": -0.9, "PBEsol": -0.84, "RPBE": -0.86}, "substitution_energy_eV": {"r²SCAN": -0.06, "PBEsol": -0.06, "RPBE": -0.07}, "binding_to_the_vacancy_eV": {"r²SCAN": 0.06, "PBEsol": 0.05, "RPBE": 0.04}, "activation_over_the_host's_own_atom_eV": {"r²SCAN": -0.14, "PBEsol": -0.11, "RPBE": -0.11}, "barrier_of_the_host's_own_atom_eV": {"r²SCAN": 0.47, "PBEsol": 0.41, "RPBE": 0.42}, "vacancy's_formation_energy_with_no_guest_eV": {"r²SCAN": 3.08, "PBEsol": 3.1, "RPBE": 2.87}, "log10_of_the_hop's_rate_per_s": {"100 °C": {"r²SCAN": 7.7, "PBEsol": 8.2, "RPBE": 8.1, "spread": 0.5}, "400 °C": {"r²SCAN": 10.3, "PBEsol": 10.5, "RPBE": 10.5, "spread": 0.2}}, "in_r²SCAN": {"with_no_vacancy": {"distance_from_the_site_Å": 0.0, "neighbours": {"Si": {"count": 3, "shortest_Å": 2.46, "mean_Å": 2.62}, "Ta": {"count": 6, "shortest_Å": 2.85, "mean_Å": 3.06}, "W": {"count": 4, "shortest_Å": 2.77, "mean_Å": 3.0}}, "charge_e": 0.71, "volume_Å³": 14.7, "moment_μB": 0.0}, "at_the_start": {"neighbours": {"Si": {"count": 4, "shortest_Å": 2.5, "mean_Å": 2.7}, "Ta": {"count": 5, "shortest_Å": 2.92, "mean_Å": 3.14}, "W": {"count": 4, "shortest_Å": 2.86, "mean_Å": 3.01}}, "charge_e": 0.82, "volume_Å³": 15.4, "moment_μB": 0.0, "atoms_near": "Si -1.93 0.80 1.38; Si 2.57 0.16 -0.67; Si 0.26 -1.84 2.11; Si -1.15 0.34 -2.56; W 1.60 2.37 -0.04; Ta 1.68 -2.38 -0.11; W -2.79 -0.16 -0.85; W 1.10 1.29 -2.43; Ta 2.31 -0.06 1.87; Ta -1.86 -2.35 0.45; Ta -1.22 2.70 -0.90; W -0.13 0.52 3.25"}, "at_the_top": {"neighbours": {"Si": {"count": 4, "shortest_Å": 2.64, "mean_Å": 2.81}, "Ta": {"count": 4, "shortest_Å": 2.79, "mean_Å": 3.14}, "W": {"count": 3, "shortest_Å": 2.68, "mean_Å": 2.93}}, "charge_e": 0.85, "volume_Å³": 16.3, "moment_μB": 0.0, "atoms_near": "Si 2.57 0.58 0.14; Si -1.33 1.16 -2.01; W 1.11 1.79 -1.66; Ta 1.74 -2.02 0.82; W -2.78 0.29 -0.16; Si -1.65 1.10 2.00; Ta -1.88 -1.82 1.32; Si -0.32 -3.07 -0.49; Si 0.25 -1.31 2.91; Ta -1.17 3.08 -0.08; W 1.62 2.77 0.77; Ta 2.25 0.43 2.68"}, "moving_most_across_the_top": "the guest", "at_the_end": {"neighbours": {"Si": {"count": 3, "shortest_Å": 2.65, "mean_Å": 2.77}, "Ta": {"count": 5, "shortest_Å": 3.09, "mean_Å": 3.23}, "W": {"count": 6, "shortest_Å": 2.87, "mean_Å": 3.1}}, "charge_e": 0.91, "volume_Å³": 16.0, "moment_μB": 0.0}, "jump_Å": 2.69, "neighbours_left_behind": 7, "other_atoms_that_moved_over_1_Å": [], "band": [[0.0, 0.0], [0.4, 0.15], [0.9, 0.31], [1.4, 0.26], [1.9, 0.01], [2.4, -0.65], [2.7, -0.85]], "moved_with_spin": false, "rise_in_the_cell's_pressure_from_start_to_top_GPa": -0.03, "estimated_change_at_a_relaxed_volume_eV": {"barrier": 0.0}}}, {"hop": 2, "cell": 1, "between_sites_of": "W", "barrier_eV": {"r²SCAN": 0.12, "PBEsol": 0.04, "RPBE": 0.08}, "end_over_start_eV": {"r²SCAN": -1.5, "PBEsol": -1.59, "RPBE": -1.42}, "substitution_energy_eV": {"r²SCAN": -0.46, "PBEsol": -0.39, "RPBE": -0.42}, "binding_to_the_vacancy_eV": {"r²SCAN": 0.19, "PBEsol": 0.18, "RPBE": 0.17}, "activation_over_the_host's_own_atom_eV": {"r²SCAN": -0.41, "PBEsol": -0.38, "RPBE": -0.35}, "barrier_of_the_host's_own_atom_eV": {"r²SCAN": 0.33, "PBEsol": 0.24, "RPBE": 0.26}, "vacancy's_formation_energy_with_no_guest_eV": {"r²SCAN": 2.27, "PBEsol": 2.39, "RPBE": 2.11}, "log10_of_the_hop's_rate_per_s": {"100 °C": {"r²SCAN": 11.3, "PBEsol": 12.4, "RPBE": 11.8, "spread": 1.1}, "400 °C": {"r²SCAN": 12.3, "PBEsol": 12.9, "RPBE": 12.5, "spread": 0.6}}, "in_r²SCAN": {"with_no_vacancy": {"distance_from_the_site_Å": 0.1, "neighbours": {"Si": {"count": 3, "shortest_Å": 2.4, "mean_Å": 2.59}, "Ta": {"count": 6, "shortest_Å": 2.61, "mean_Å": 3.07}, "W": {"count": 5, "shortest_Å": 2.72, "mean_Å": 3.18}}, "charge_e": 0.59, "volume_Å³": 14.9, "moment_μB": 0.0}, "at_the_start": {"neighbours": {"Si": {"count": 3, "shortest_Å": 2.38, "mean_Å": 2.62}, "Ta": {"count": 6, "shortest_Å": 2.6, "mean_Å": 3.06}, "W": {"count": 4, "shortest_Å": 3.1, "mean_Å": 3.31}}, "charge_e": 0.59, "volume_Å³": 16.6, "moment_μB": 0.0, "atoms_near": "Si -0.71 0.58 -2.20; Ta 1.34 0.25 2.21; Si 1.43 2.22 0.04; Si -2.43 1.40 0.35; Ta -1.85 -0.54 2.11; Ta -1.31 -2.62 -0.34; W -0.74 2.89 -0.88; W 0.31 -2.30 2.18; Ta 1.81 1.14 -2.44; Ta -0.91 2.34 2.21; Ta 0.52 -1.98 -2.67; W -3.39 -0.79 -0.21; W 3.42 0.50 0.47"}, "at_the_top": {"neighbours": {"Si": {"count": 2, "shortest_Å": 2.46, "mean_Å": 2.57}, "Ta": {"count": 6, "shortest_Å": 2.55, "mean_Å": 3.07}, "W": {"count": 3, "shortest_Å": 3.06, "mean_Å": 3.24}}, "charge_e": 0.57, "volume_Å³": 17.3, "moment_μB": 0.0, "atoms_near": "Si -1.19 0.81 -2.00; Ta 0.94 0.59 2.30; Si 1.00 2.49 0.13; Ta -1.74 -2.31 -0.31; W -0.09 -1.97 2.34; Ta -2.22 -0.24 2.13; Ta 0.08 -1.69 -2.59; Ta 1.35 1.50 -2.39; W 3.05 0.85 0.56; Si -2.89 1.71 0.44; W -1.17 3.15 -0.77"}, "moving_most_across_the_top": "the guest", "at_the_end": {"neighbours": {"Si": {"count": 1, "shortest_Å": 2.66, "mean_Å": 2.66}, "Ta": {"count": 7, "shortest_Å": 2.83, "mean_Å": 3.13}, "W": {"count": 4, "shortest_Å": 2.75, "mean_Å": 2.95}}, "charge_e": 0.58, "volume_Å³": 16.3, "moment_μB": 0.0}, "jump_Å": 2.38, "neighbours_left_behind": 7, "other_atoms_that_moved_over_1_Å": [], "band": [[0.0, 0.0], [0.2, 0.05], [0.6, 0.18], [1.1, -0.31], [1.5, -1.16], [1.8, -1.5], [2.1, -1.6], [2.4, -1.65]], "moved_with_spin": false, "rise_in_the_cell's_pressure_from_start_to_top_GPa": -0.28, "estimated_change_at_a_relaxed_volume_eV": {"barrier": -0.01}}}, {"hop": 3, "cell": 2, "between_sites_of": "W", "barrier_eV": {"r²SCAN": 2.27, "PBEsol": 2.24, "RPBE": 2.14}, "end_over_start_eV": {"r²SCAN": 1.05, "PBEsol": 1.13, "RPBE": 1.0}, "substitution_energy_eV": {"r²SCAN": -0.29, "PBEsol": -0.24, "RPBE": -0.26}, "binding_to_the_vacancy_eV": {"r²SCAN": -0.18, "PBEsol": -0.17, "RPBE": -0.16}, "activation_over_the_host's_own_atom_eV": {"r²SCAN": -0.33, "PBEsol": -0.32, "RPBE": -0.29}, "barrier_of_the_host's_own_atom_eV": {"r²SCAN": 2.77, "PBEsol": 2.74, "RPBE": 2.59}, "vacancy's_formation_energy_with_no_guest_eV": {"r²SCAN": 1.08, "PBEsol": 1.14, "RPBE": 1.03}, "log10_of_the_hop's_rate_per_s": {"100 °C": {"r²SCAN": -17.7, "PBEsol": -17.4, "RPBE": -16.0, "spread": 1.7}, "400 °C": {"r²SCAN": -3.8, "PBEsol": -3.6, "RPBE": -2.9, "spread": 0.9}}, "in_r²SCAN": {"with_no_vacancy": {"distance_from_the_site_Å": 0.1, "neighbours": {"Si": {"count": 3, "shortest_Å": 2.71, "mean_Å": 2.83}, "Ta": {"count": 6, "shortest_Å": 2.74, "mean_Å": 2.97}, "W": {"count": 4, "shortest_Å": 2.59, "mean_Å": 2.86}}, "charge_e": 0.56, "volume_Å³": 14.9, "moment_μB": 0.0}, "at_the_start": {"neighbours": {"Si": {"count": 3, "shortest_Å": 2.65, "mean_Å": 2.76}, "Ta": {"count": 6, "shortest_Å": 2.77, "mean_Å": 2.96}, "W": {"count": 3, "shortest_Å": 2.53, "mean_Å": 2.73}}, "charge_e": 0.46, "volume_Å³": 15.2, "moment_μB": 0.0, "atoms_near": "W 1.79 0.51 1.72; Si -0.70 -2.55 -0.15; Si 2.62 0.24 -0.74; Ta -1.68 0.08 -2.20; W -2.07 1.88 0.14; W -0.78 0.83 2.62; Si 0.27 2.67 1.09; Ta 0.40 2.48 -1.50; Ta 1.92 -2.21 0.30; Ta -2.57 -1.02 1.03; Ta 1.21 -0.18 -2.78; Ta -0.06 -2.00 2.41"}, "at_the_top": {"neighbours": {"Si": {"count": 2, "shortest_Å": 2.49, "mean_Å": 2.72}, "Ta": {"count": 7, "shortest_Å": 2.58, "mean_Å": 3.0}, "W": {"count": 1, "shortest_Å": 2.82, "mean_Å": 2.82}}, "charge_e": 0.31, "volume_Å³": 17.2, "moment_μB": 0.0, "atoms_near": "Si -0.82 -1.18 2.03; Ta 1.35 1.75 -1.34; Ta -1.87 1.82 -0.33; W 2.15 -1.12 -1.44; Ta 0.26 -2.89 0.02; Ta 1.91 -0.61 2.15; Si -1.59 -1.81 -1.69; Ta -0.48 0.60 -2.96; Ta -2.94 -1.08 0.35; Si 2.49 1.85 0.96"}, "moving_most_across_the_top": "the guest", "at_the_end": {"neighbours": {"Si": {"count": 3, "shortest_Å": 2.51, "mean_Å": 2.62}, "Ta": {"count": 6, "shortest_Å": 2.77, "mean_Å": 2.9}, "W": {"count": 2, "shortest_Å": 2.75, "mean_Å": 2.93}}, "charge_e": 0.37, "volume_Å³": 15.8, "moment_μB": 0.0}, "jump_Å": 3.25, "neighbours_left_behind": 8, "other_atoms_that_moved_over_1_Å": [], "band": [[0.0, 0.0], [0.2, 0.19], [0.6, 0.62], [1.0, 1.08], [1.4, 1.26], [2.0, 1.82], [2.4, 2.3], [2.9, 1.78], [3.1, 1.47], [3.2, 1.08]], "moved_with_spin": false, "rise_in_the_cell's_pressure_from_start_to_top_GPa": 0.27, "estimated_change_at_a_relaxed_volume_eV": {"barrier": 0.01}}}, {"hop": 4, "cell": 3, "between_sites_of": "Ta", "barrier_eV": {"r²SCAN": 1.35, "PBEsol": 1.3, "RPBE": 1.21}, "end_over_start_eV": {"r²SCAN": -0.15, "PBEsol": -0.09, "RPBE": -0.19}, "substitution_energy_eV": {"r²SCAN": -0.03, "PBEsol": -0.04, "RPBE": -0.05}, "binding_to_the_vacancy_eV": {"r²SCAN": 0.06, "PBEsol": 0.05, "RPBE": 0.04}, "activation_over_the_host's_own_atom_eV": {"r²SCAN": -0.12, "PBEsol": -0.08, "RPBE": -0.08}, "barrier_of_the_host's_own_atom_eV": {"r²SCAN": 1.41, "PBEsol": 1.34, "RPBE": 1.25}, "vacancy's_formation_energy_with_no_guest_eV": {"r²SCAN": 2.66, "PBEsol": 2.61, "RPBE": 2.42}, "log10_of_the_hop's_rate_per_s": {"100 °C": {"r²SCAN": -5.4, "PBEsol": -4.7, "RPBE": -3.4, "spread": 2.0}, "400 °C": {"r²SCAN": 3.0, "PBEsol": 3.4, "RPBE": 4.1, "spread": 1.1}}, "in_r²SCAN": {"with_no_vacancy": {"distance_from_the_site_Å": 0.0, "neighbours": {"Si": {"count": 5, "shortest_Å": 2.6, "mean_Å": 2.76}, "Ta": {"count": 5, "shortest_Å": 2.72, "mean_Å": 3.07}, "W": {"count": 5, "shortest_Å": 2.83, "mean_Å": 3.01}}, "charge_e": 0.85, "volume_Å³": 13.9, "moment_μB": 0.0}, "at_the_start": {"neighbours": {"Si": {"count": 5, "shortest_Å": 2.63, "mean_Å": 2.75}, "Ta": {"count": 4, "shortest_Å": 2.73, "mean_Å": 3.19}, "W": {"count": 5, "shortest_Å": 2.81, "mean_Å": 3.04}}, "charge_e": 0.95, "volume_Å³": 14.7, "moment_μB": 0.0, "atoms_near": "Si -0.41 1.84 1.84; Si 0.84 -2.50 -0.25; Si 1.78 0.58 1.89; Si -2.53 -0.90 -0.29; Ta -1.60 0.72 -2.09; W 0.86 -1.04 -2.47; W -1.92 -0.19 2.27; W 0.79 -1.88 2.29; Si -0.81 2.88 -0.79; W 1.51 2.72 0.51; Ta 1.14 1.95 -2.23; W -2.66 1.71 0.41; Ta -1.30 -2.42 -1.92; Ta -1.69 -2.75 1.34"}, "at_the_top": {"neighbours": {"Si": {"count": 3, "shortest_Å": 2.53, "mean_Å": 2.73}, "Ta": {"count": 2, "shortest_Å": 2.95, "mean_Å": 3.09}, "W": {"count": 6, "shortest_Å": 2.57, "mean_Å": 3.07}}, "charge_e": 0.85, "volume_Å³": 16.3, "moment_μB": 0.0, "atoms_near": "Si 0.60 0.73 2.35; W -0.42 -0.99 -2.34; Si -0.40 -2.57 -0.03; W 0.40 2.80 0.79; Ta -0.03 2.11 -2.06; Si -1.55 1.79 1.96; W 2.62 1.61 -0.43; W -0.35 -1.84 2.53; W 2.07 -0.01 -2.42; Ta -2.62 0.69 -1.74; W 1.97 -2.47 -1.41; Si -1.94 2.90 -0.51"}, "moving_most_across_the_top": "the guest", "at_the_end": {"neighbours": {"Si": {"count": 3, "shortest_Å": 2.52, "mean_Å": 2.62}, "Ta": {"count": 2, "shortest_Å": 3.38, "mean_Å": 3.56}, "W": {"count": 9, "shortest_Å": 2.68, "mean_Å": 3.03}}, "charge_e": 0.97, "volume_Å³": 14.8, "moment_μB": 0.0}, "jump_Å": 2.4, "neighbours_left_behind": 8, "other_atoms_that_moved_over_1_Å": [], "band": [[0.0, 0.0], [0.1, 0.05], [0.6, 0.68], [1.2, 1.34], [1.8, 0.66], [2.3, -0.05], [2.4, -0.1]], "moved_with_spin": false, "rise_in_the_cell's_pressure_from_start_to_top_GPa": 0.32, "estimated_change_at_a_relaxed_volume_eV": {"barrier": 0.01}}}], "run_times": ["r²SCAN relaxations and elastic bands in our DFT code, for a hop into a vacancy, 6 runs (99 atoms): 27 to 38 s each on one H100.", "searches for lower electronic states, and single points in r²SCAN, PBEsol and RPBE, in our DFT code, 6 runs (99 to 100 atoms): 38 to 137 s each on one H200.", "a search for paths on the learned potential PET-MAD-S 1.6, 4 runs (99 atoms): 465 to 579 s each on 4 vCPUs (AMD EPYC, Intel Xeon).", "searches for lower electronic states, and single points in r²SCAN, PBEsol and RPBE, in our DFT code, 9 runs (99 to 100 atoms): 42 to 125 s each on one H100.", "r²SCAN relaxations in our DFT code, of a guest on the host's site, 4 runs (100 atoms): 162 to 217 s each on 8 vCPUs (AMD EPYC 9755).", "r²SCAN relaxations and elastic bands in our DFT code, for a hop into a vacancy, 2 runs (99 atoms): 36 to 38 s each on one H200.", "r²SCAN relaxation of an element's crystal in our DFT code, 3 runs (1 atoms): 9 to 11 s each on 8 vCPUs (AMD EPYC).", "PBEsol relaxation of an element's crystal in our DFT code, 3 runs (1 atoms): 7 to 8 s each on 8 vCPUs (AMD EPYC).", "RPBE relaxation of an element's crystal in our DFT code, 3 runs (1 atoms): 6 to 9 s each on 8 vCPUs (AMD EPYC)."]}